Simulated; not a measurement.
{"formula": "SrCd2UO6", "space_group": "R3", "property": "effective masses", "method": {"name": "r²SCAN without spin–orbit coupling or phonons, as the bare bands' conductivity masses, averaged over each edge's carriers at 300 K", "program": "The DFT code and BoltzTraP2 26.3.1"}, "notes": ["A carrier's mass is the harmonic mean over directions.", "The distance to the next band is the least at one k-point, among the states within 0.1 eV of the edge.", "A density-of-states mass gives the effective density of states at 300 K, and can lie under the conductivity mass where a band isn't parabolic.", "Values are capped at 50 mₑ. A heavier mass is only rough, and the interpolation's noise can make it far too light.", "In reality an actinide's 5f bands are much changed by spin–orbit coupling and by correlation, which are left out, so the figures for any edge that is made of them are only a rough guide.", "Coordinates of k are in the reciprocal axes of the conventional cell.", "The remaining notes are on the crystal's structure and ground state.", "Where empty 5f levels set the gap, that in r²SCAN can be far narrower than a hybrid functional's, and we haven't tested it against measurement.", "With spin–orbit coupling a gap in r²SCAN is usually too narrow, so it needn't be nearer the real one than the gap without."], "caution": "Some of these results are doubtful; see the notes after them.", "values": {"electron_mass_mₑ": "over 50", "electron_masses_by_direction_mₑ": {"in the ab plane": "over 50", "along c": "over 50"}, "electron_density_of_states_mass_mₑ": 37, "effective_density_of_conduction_states_at_300_K_per_cm3": 5.5e+21, "conduction_bottom_at": "Γ", "distance_to_the_next_conduction_band_eV": 0.58, "hole_mass_mₑ": 6.1, "hole_masses_by_direction_mₑ": {"in the ab plane": 5.5, "along c": 7.8}, "hole_density_of_states_mass_mₑ": 12, "effective_density_of_valence_states_at_300_K_per_cm3": 9.8e+20, "valence_top_at": "zone-boundary point k = (0.5, 0, 0.5)", "distance_to_the_next_valence_band_eV": 0.02}, "structure": {"cell": {"a": 5.808, "c": 15.502}, "sites": [["Sr", "3a", 0, 0, 0], ["Cd", "3a", 0, 0, 0.2134], ["Cd", "3a", 0, 0, 0.7242], ["U", "3a", 0, 0, 0.5123], ["O", "9b", 0.0293, 0.3435, 0.1106], ["O", "9b", 0.0651, 0.6816, 0.2654]], "relaxed_in": "r²SCAN", "starting_structure": "a calculated one from the Alexandria database"}, "ground_state": {"method": "r²SCAN", "program": "dft", "energy_above_hull_meV_per_atom": 87, "magnetic_order": "none"}, "notes_on_the_results": {"notes": ["Electrons, whose edge lies at Γ: 280 mₑ in the ab plane and 510 along c, with a harmonic mean of 330. Their density-of-states mass, with all bands and valleys, is 36.6 mₑ. At the edge's own wavevector, the next band lies 0.65 eV higher. Among the states within 0.1 eV of the edge, that vertical distance falls to about 0.58 eV.", "With spin–orbit coupling the conduction bottom is at a point near k = (0.08, 0.08, 1.5), so the electrons' masses may differ from these."], "on_the_method": {"known_error": "We have no test on bands as narrow as its electrons' and holes', whose masses depend strongly on the functional, and whose real carriers often hop as small polarons."}}, "run_times": {"this_property": ["r²SCAN single point with band energies, 2 runs (10 atoms, 4×4×4 k-mesh): 27 s (bands at 40 k-points) and 29 s (bands at 60 k-points) on 4 vCPUs (Intel Xeon).", "r²SCAN single point with band energies, 3 runs (10 atoms, 4×4×4 k-mesh): from 20 s to 22 s (both of those: bands at 320 k-points) on 16 vCPUs (Intel Xeon), summing to 64 s.", "BoltzTraP2, band interpolation and Boltzmann transport (10 atoms, 5 bands, 364 irreducible k-points): 8 s on 4 vCPUs (AMD EPYC).", "Together these used 21 vCPU-minutes."]}}